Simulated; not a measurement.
{"formula": "CoPO3F·3H2O", "space_group": "P-1", "property": "electronic permittivity and Born charges", "method": {"name": "HSE06 perturbation theory, with the ions held, on the structure from r²SCAN+U+rVV10 (U = 2.3 eV on Co), in its magnetic order", "program": "dft", "known_error": "In our tests of HSE06 on 15 magnetic insulators, beside four in which it gave no value or didn't finish, the electronic permittivity was typically 6% from the measured one, and no crystal's mean error was much over 10%, except in two compounds of Eu, whose values were 20 and 51% too high, but no tested crystal was molecular or hydrogen-bonded or was made of layers or chains."}, "notes": ["The indices and the reflectance, at normal incidence, hold well below the gap and above the vibrations, and the polarisability is by Clausius and Mossotti's relation. A single permittivity is a mean over directions, and the single index and the reflectance follow from the mean electronic permittivity. The principal indices are listed lowest first, and the birefringence is their spread.", "Tensors have x along a and y in the plane of a and b, and a Born tensor is that of the atom at its site's listed position, with a row for each direction of the field. An element's sites are numbered in the structure's order.", "The structure's stability wasn't tested in HSE06.", "The remaining notes are on the crystal's structure and ground state.", "In our tests on oxides, the gap in r²SCAN with a U missed measured ones by 0.5 eV on average, and was about as often too wide as too narrow.", "r²SCAN+U+rVV10 can choose the wrong magnetic order, or give one to a crystal that really has none."], "structure": {"cell": {"a": 4.742, "b": 5.565, "c": 10.159, "alpha": 96.27, "beta": 99.59, "gamma": 92.11}, "sites": [["Co", "1a", 0, 0, 0], ["Co", "1f", 0.5, 0, 0.5], ["H", "2i", 0.0082, 0.7567, 0.3978], ["H", "2i", 0.0299, 0.1952, 0.3833], ["H", "2i", 0.1425, 0.5378, 0.9018], ["H", "2i", 0.2335, 0.5535, 0.4208], ["H", "2i", 0.2548, 0.1773, 0.2864], ["H", "2i", 0.3623, 0.746, 0.8882], ["P", "2i", 0.4332, 0.173, 0.8068], ["O", "2i", 0.1606, 0.7109, 0.8909], ["O", "2i", 0.1922, 0.7195, 0.4517], ["O", "2i", 0.2212, 0.2335, 0.8992], ["O", "2i", 0.2313, 0.2292, 0.3802], ["O", "2i", 0.2959, 0.121, 0.6592], ["O", "2i", 0.3631, 0.02, 0.1511], ["F", "2i", 0.3756, 0.5859, 0.1836]], "relaxed_in": "r²SCAN+U+rVV10 (U = 2.3 eV on Co)", "starting_structure": "a calculated one from the Materials Project"}, "values": {"electronic_permittivity": 2.39, "refractive_index": 1.55, "principal_refractive_indices": [1.524, 1.547, 1.57], "birefringence": 0.046, "reflectance_below_the_gap": 0.046, "electronic_polarisability_Å3_per_formula_unit": 9.93, "electronic_permittivity_tensor": [[2.41, -0.06, -0.03], [-0.06, 2.36, 0.01], [-0.03, 0.01, 2.41]], "born_charges_e": [{"site": "Co1", "mean": 2.25, "tensor": [[2.55, 0.11, 0.04], [-0.14, 1.88, -0.15], [-0.03, -0.23, 2.31]]}, {"site": "Co2", "mean": 2.11, "tensor": [[2.05, 0.16, -0.11], [0.08, 1.86, 0.03], [-0.21, 0.18, 2.4]]}, {"site": "H1", "mean": 0.67, "tensor": [[1.06, -0.37, 0.32], [-0.3, 0.41, -0.2], [0.4, -0.26, 0.55]]}, {"site": "H2", "mean": 0.51, "tensor": [[0.63, 0.09, -0.13], [0.08, 0.43, 0.02], [-0.08, 0.06, 0.47]]}, {"site": "H3", "mean": 0.65, "tensor": [[0.36, -0.2, 0.04], [-0.05, 1.26, 0.05], [0.01, 0.13, 0.34]]}, {"site": "H4", "mean": 0.61, "tensor": [[0.32, -0.12, -0.09], [-0.15, 1.14, 0.14], [-0.09, 0.12, 0.36]]}, {"site": "H5", "mean": 0.66, "tensor": [[0.53, -0.17, -0.38], [-0.17, 0.47, 0.25], [-0.32, 0.21, 0.98]]}, {"site": "H6", "mean": 0.52, "tensor": [[0.58, 0.25, -0.04], [0.25, 0.57, -0.05], [-0.09, -0.08, 0.42]]}, {"site": "P", "mean": 3.32, "tensor": [[3.27, -0.39, -0.04], [-0.19, 2.96, 0.01], [0.03, -0.01, 3.73]]}, {"site": "O1", "mean": -1.08, "tensor": [[-0.9, 0.1, 0.05], [-0.05, -1.45, -0.11], [0.1, -0.15, -0.88]]}, {"site": "O2", "mean": -1.16, "tensor": [[-1.27, 0, -0.09], [0.06, -1.3, -0.02], [-0.13, -0.03, -0.92]]}, {"site": "O3", "mean": -1.58, "tensor": [[-1.73, 0.11, 0.56], [0.09, -1.48, 0.01], [0.6, 0.01, -1.53]]}, {"site": "O4", "mean": -1.11, "tensor": [[-0.96, 0.21, 0.21], [0.2, -1.21, -0.06], [0.12, 0, -1.15]]}, {"site": "O5", "mean": -1.64, "tensor": [[-1.51, 0.21, -0.15], [0.15, -0.96, -0.08], [-0.17, -0.06, -2.45]]}, {"site": "O6", "mean": -1.62, "tensor": [[-1.82, 0.49, -0.23], [0.5, -1.44, 0.15], [-0.24, 0.16, -1.62]]}, {"site": "F", "mean": -0.93, "tensor": [[-0.88, -0.37, 0], [-0.4, -1.27, -0.05], [-0.02, -0.08, -0.65]]}]}, "ground_state": {"method": "r²SCAN+U+rVV10", "program": "dft", "energy_above_hull_meV_per_atom": 3, "magnetic_order": "ferrimagnetic"}, "notes_on_the_results": {"notes": ["Light that passes straight through the layers has indices of 1.545 and 1.558, which differ by 0.012.", "The remaining notes are on the crystal's structure and ground state.", "Its opposed Co moments are equal, as in an antiferromagnet, and it counts as ferrimagnetic only because no symmetry relates their sites."]}, "run_times": {"this_property": ["HSE06 single point (30 atoms, 12 k-points, spin-polarised): 36 s on 16 vCPUs (AMD EPYC).", "HSE06 DFPT permittivity and Born charges with their ground state (30 atoms, 12 k-points, further k-points of its own for the field's response, spin-polarised): 5.9 min on 16 vCPUs (AMD EPYC).", "Together these used 1.7 vCPU-hours."]}}